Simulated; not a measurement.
{"formula": "RbSnSe2S", "space_group": "P-1", "property": "lattice thermal conductivity", "of": {"temperature_K": 600}, "method": {"name": "the phonons' Boltzmann equation with three-phonon, four-phonon and isotope scattering, and wave-like tunnelling between branches, on forces from r²SCAN+rVV10", "program": "The DFT code, phono3py 4.13 and FourPhonon 1.3, with our own scripts for the force constants", "known_error": "In our tests near 300 K, some in PBEsol, crystals that were too anharmonic for this method or had imaginary modes came out at 0.3 to 4 times the measured value."}, "notes": ["Se and S are ordered here on sites with like surroundings, over which a real sample may mix them at random. The conductivity is the ordered model's. Scattering by disorder is left out, so the disordered alloy's may be several times lower, above all where it mixes unlike masses.", "An element's sites are numbered in the order in which the structure lists them.", "Wavevectors q are in the reciprocal axes of the conventional cell.", "The values leave out spin–orbit coupling.", "The remaining notes are on the crystal's structure and ground state.", "The gap in r²SCAN+rVV10 is typically 20 to 30% too narrow, by our tests."], "caution": "Some of these results are doubtful; see the notes after them.", "values": {"conductivity_W_per_m_K": null}, "structure": {"cell": {"a": 6.879, "b": 6.612, "c": 8.004, "alpha": 93.5, "beta": 115.84, "gamma": 109.03}, "sites": [["Rb", "2i", 0.2483, 0.1803, 0.3806], ["Sn", "2i", 0.2216, 0.5214, 0.93], ["Se", "2i", 0.1874, 0.6366, 0.6155], ["Se", "2i", 0.3236, 0.1854, 0.9421], ["S", "2i", 0.2264, 0.6768, 0.2157]], "relaxed_in": "r²SCAN+rVV10", "starting_structure": "a calculated one from the Open Quantum Materials Database"}, "ground_state": {"method": "r²SCAN+rVV10", "program": "dft", "energy_above_hull_meV_per_atom": 2, "magnetic_order": "none"}, "notes_on_the_results": {"notes": ["The conductivity isn't settled, since at 600 K the calculated widths of its phonons are on average 12.3% of their frequencies, and we trust this perturbation theory only up to 8%. Without four-phonon scattering, whose calculated rates are unsure once they are so high, the mean width would be 7.3%. The fitted force constants give no imaginary phonon.", "The solution itself came to 0.40 W/(m K), as a mean over directions. That and the figures below may be far off, and count as no values. In our tests, crystals that were too anharmonic mostly came out at 0.4 to 0.9 times their measured conductivities, but CuI at 4 times. The force constants were fitted to the forces in 142 randomly displaced supercells, with Born charges found by perturbation theory with r²SCAN.", "By direction, the solution came to 0.57 W/(m K) along a, 0.25 along b and 0.42 along c, and its principal values are 0.22, 0.41 and 0.58. The lowest lies 17° from the normal to a and c.", "The heat capacity is 1.36 MJ/(m³ K). In displacements as large as classical thermal motion's, the cubic forces are 28% of the harmonic ones. The strongest bonds set that figure, which says little of a loosely held atom. Over all the modes, most of which carry little heat, the phonons' widths are on average 12.3% of their frequencies, and would be 7.3% without four-phonon scattering. Four-phonon collisions make 28% of the scattering of those that carry the heat.", "Half of the heat is carried by phonons below 25 cm⁻¹, and nine tenths below 137, in a spectrum that reaches 349 and whose widest gap runs from 277 to 325. Half is carried by free paths of over 5.0 nm, in modes that hold 0.77% of the heat capacity. Half is carried by phonons that are faster than 1.6 km/s, and half by those that live longer than 2.8 ps. These medians follow whichever modes still carry the heat, so more scattering can raise them. Those figures are of the mean over directions. In the worst one, half of the heat is carried by modes that hold 0.29% of the heat capacity, and the carriers' velocities have a median component that way of 1.00 km/s, and their lifetimes a median of 4.2 ps. In the best, those are 0.73%, 1.3 km/s and 2.3 ps.", "By frequency, in steps of 25 cm⁻¹ from zero, the shares of the heat are 50, 23, 10, 3, 2, 4, 1, 1 and 1%, with 5% above 225. By branch, counted from the lowest at each wavevector, the first 6 carry 24, 22, 23, 2, 2 and 3%, and the other 24 together 24%.", "These are the 8 modes with the largest shares of the heat on this mesh of 891 wavevectors, each with its number of equivalent wavevectors, its frequency, speed and lifetime, and their joint share: branch 3 at q = (0, 0, 1/9), ×2, 17 cm⁻¹, 3.1 km/s, 12 ps, 2.7%; branch 3 at q = (1/9, −1/11, 0), ×2, 22 cm⁻¹, 3.5 km/s, 7.4 ps, 2.2%; branch 1 at q = (0, 1/11, 0), ×2, 5 cm⁻¹, 1.7 km/s, 35 ps, 2.1%; branch 3 at q = (0, 1/11, −1/9), ×2, 17 cm⁻¹, 2.9 km/s, 12 ps, 2.1%; branch 3 at q = (1/9, 0, −1/9), ×2, 24 cm⁻¹, 3.8 km/s, 5.6 ps, 2.0%; branch 2 at q = (1/9, 0, −1/9), ×2, 12 cm⁻¹, 2.1 km/s, 16 ps, 1.7%; branch 2 at q = (0, 0, 1/9), ×2, 12 cm⁻¹, 2.2 km/s, 16 ps, 1.7%; branch 3 at q = (0, 1/11, 0), ×2, 12 cm⁻¹, 2.6 km/s, 12 ps, 1.7%. The modes nearest Γ also stand for the longer waves that the mesh misses, so their shares, and those of the lowest frequencies, depend on the mesh. The four-phonon rates are sampled at random, so the lifetime and share of a mode that is scattered mostly that way can be far off.", "It would be 27% higher without four-phonon scattering, the same with one isotope of each element, and the same by relaxation times, which treat every collision as resisting the flow. Tunnelling between modes gives 40% of it, or 0.16 W/(m K), which is left out of the shares of the heat above. Our own correction for the longest sound waves, which phono3py's mesh samples poorly, gives 9% of the conductivity. In grains of 100 nm, whose walls scatter every phonon, it is 0.37 W/(m K), or 92% as much. That includes 0.16 W/(m K) of tunnelling, which was calculated again with the walls' scattering added to the modes' widths. Of the heat in those grains, tunnelling aside, half is carried below 26 cm⁻¹ and nine tenths below 148, and the lowest three branches carry 66%. With tunnelling, the conductivity within such a grain is 0.54 W/(m K) along a, 0.23 along b and 0.39 along c. Tunnelling isn't calculated again for the mean values without four-phonon scattering and with one isotope of each element, but is held at 0.16 W/(m K).", "By the fitted force constants, the lowest optical mode at Γ is 39 cm⁻¹, with 53% of its kinetic energy on Rb and 35% on Se (18% on Se1 and 17% on Se2); and the lowest mode of the waves that double the cell, at q = (0, 1/2, 0), is 18 cm⁻¹, moving the atoms mostly along c, with 50% of its kinetic energy on Se (30% on Se2 and 20% on Se1), 31% on Sn and 12% on Rb. Under 40 cm⁻¹ the fit can be off by tens of cm⁻¹, and can hide a weak instability. A mode can be low because its atoms are heavy, so these shares needn't show which atom is held most loosely.", "At 600 K its phonons are strongly damped. Heat then also shifts their frequencies, which is left out, and can change the value by a third or more.", "A separate calculation of its harmonic spectrum, by frozen waves, found no imaginary mode at its own wavevectors."]}, "run_times": {"this_property": ["Drawing of randomly displaced supercells: 1 s on 4 vCPUs (Intel Xeon).", "r²SCAN+rVV10 single point, 128 runs: from 5 s (50 atoms, 4 k-points) to 71 s (50 atoms, 6 k-points) on 16 vCPUs, summing to 36 min.", "r²SCAN+rVV10 single point, 18 runs (30 atoms, 6 k-points): 34 to 70 s each on 4 vCPUs (Intel Xeon), summing to 13 min.", "r²SCAN DFPT permittivity and Born charges with their ground state (10 atoms, 48 k-points, further k-points of its own for the field's response): 95 s on 16 vCPUs (Intel Xeon).", "phono3py and FourPhonon, phonon Boltzmann transport with three-phonon scattering and randomly sampled four-phonon processes, after a fit of force constants to given forces (10 atoms, 891 three-phonon q-points): 6.4 min on 16 vCPUs (Intel Xeon).", "Together these used 12 vCPU-hours."]}}